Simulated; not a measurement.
{"formula": "Zr2Mo3Ge4", "space_group": "P2_1/c", "property": "relaxed structure and formation energy", "method": {"name": "r²SCAN", "program": "dft", "known_error": "On alloys and other crystals with few anions or none in our tests, it missed measured formation enthalpies by 0.05 eV per atom and volumes by 1.5% on average. Its competing phases and elements may have used any of our builds. Put on one zero, their energies agreed within 0.13 meV per atom in nine of ten, but about one magnetic run in fifty ended in another state."}, "notes": ["A learned potential took the relaxation's first steps, and DFT finished it. No distortion of lower symmetry was looked for, except any that an order of spins or orbitals brings, so the crystal may be unstable against one.", "The hull is built from a list of measured and predicted phases of these elements, in the same method. Most of those were relaxed by a learned potential and then loosely by DFT, which in a few left the potential's cell as it was.", "In our tests the cohesive energies of 22 transition metals missed by 0.4 eV per atom on average, and a compound carries its elements' errors in proportion.", "The states at the Fermi level are averaged over about 0.1 eV.", "A label such as Mo1 counts that element's sites, in the structure's order.", "The formation energy is relative to ω-Zr (lower in r²SCAN than its usual form), bcc Mo and diamond Ge.", "Our list of phases has no other structure of this formula, so none was compared."], "values": {"formation_energy_eV_per_atom": -0.486, "energy_above_hull_meV_per_atom": 0, "cohesive_energy_eV_per_atom": 5.35, "band_gap_eV": 0.0, "states_at_fermi_level_per_eV_per_atom": 0.63, "unenhanced_sommerfeld_coefficient_mJ_per_K2_per_mol_of_atoms": 1.49, "density_g_per_cm3": 8.45, "volume_Å3_per_atom": 16.61, "magnetic_order": "none", "dimensions_of_bonding": 3, "is_polar": false, "nearest_neighbours_Å": {"Mo–Ge": 2.52, "Zr–Ge": 2.76}, "neighbours": {"Zr": "7 Ge at 2.76 to 2.95 Å, 8 Mo at 3.15 to 3.73 Å and 3 Zr (1 at 3.40 and 2 at 3.56 Å)", "Mo1": "6 Ge (2 at 2.64, 2 at 2.65 and 2 at 2.67 Å), 4 Mo (2 at 3.01 and 2 at 3.08 Å) and 4 Zr (2 at 3.21 and 2 at 3.24 Å)", "Mo2": "6 Ge at 2.52 to 2.64 Å, 2 Mo at 3.01 and 3.08 Å and 2 Zr at 3.15 and 3.23 Å", "Ge1": "5 Mo at 2.56 to 2.65 Å, 1 Ge at 2.63 Å and 3 Zr (1 at 2.76, 1 at 2.84 and 1 at 2.89 Å)", "Ge2": "4 Mo at 2.52 to 2.67 Å, 1 Ge at 2.72 Å and 4 Zr at 2.77 to 2.95 Å"}, "lowest_mixture_of_other_formulas": [{"formula": "Zr4MoGe4", "space_group": "P4_12_12", "share_of_atoms": 0.5, "formation_energy_eV_per_atom": -0.823, "structure_is_by_analogy": true}, {"formula": "Mo3Ge", "space_group": "Pm-3n", "share_of_atoms": 0.267, "formation_energy_eV_per_atom": -0.155, "structure_is_from": "the Materials Project"}, {"formula": "MoGe2", "space_group": "Pnma", "share_of_atoms": 0.233, "formation_energy_eV_per_atom": -0.144, "structure_is_from": "the Materials Project"}], "energy_above_that_mixture_meV_per_atom": 0}, "structure": {"cell": {"a": 6.841, "b": 6.874, "c": 6.756, "beta": 109.79}, "sites": [["Zr", "4e", 0.308, 0.1691, 0.4437], ["Mo", "2a", 0, 0, 0], ["Mo", "4e", 0.2565, 0.6569, 0.2507], ["Ge", "4e", 0.0022, 0.6375, 0.8654], ["Ge", "4e", 0.4124, 0.5447, 0.6471]], "relaxed_in": "r²SCAN", "before_relaxation": {"source": "a calculated one from the Alexandria database", "space_group": "P2_1/c", "cell": {"a": 6.873, "b": 6.92, "c": 6.799, "beta": 109.81}, "sites": [["Zr", "4e", 0.3094, 0.1686, 0.4451], ["Mo", "2a", 0, 0, 0], ["Mo", "4e", 0.256, 0.6564, 0.2504], ["Ge", "4e", 0.0014, 0.6381, 0.8645], ["Ge", "4e", 0.4119, 0.5445, 0.6474]]}}, "notes_on_the_results": {"notes": ["The relaxed crystal is itself among the listed phases, one from Alexandria.", "No lower state came from starting with parallel or opposed spins."]}, "run_times": {"relaxation_and_ground_state": ["The learned potential PET-MAD, first guess at the structure, which DFT may not use (18 atoms): 8 s on 4 vCPUs (AMD EPYC).", "r²SCAN single point (18 atoms, 36 k-points, spin-polarised): 53 s on 4 vCPUs (Intel Xeon).", "r²SCAN single point, 12 runs: from 7 s (18 atoms, 120 k-points, light settings) to 32 s (18 atoms, 120 k-points, spin-polarised, light settings) on 16 vCPUs (AMD EPYC), summing to 4.3 min.", "r²SCAN relaxation (18 atoms, 150 k-points, 6 steps): 27 s on 16 vCPUs (Intel Xeon).", "r²SCAN single point with band energies (18 atoms, 150 k-points, bands at 224 k-points): 27 s on 16 vCPUs (AMD EPYC).", "Together these used 88 vCPU-minutes."]}}